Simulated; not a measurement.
{"material": "amorphous As₄₃Sb₁₈Se₃₉", "nominal_atomic_percent": {"As": 43.0, "Sb": 18.0, "Se": 39.0}, "how_its_cells_were_made": "A learned potential (a NEP) cooled 6 melts of about 100 atoms (starting temperature 1200 K) at 0.7 K/ps, under 0.3 GPa, and another, PET-MAD, annealed them. VASP, in r²SCAN+rVV10 without spin, then relaxed each glass's atoms and volume at 0 K. The melts were cooled under a load, which was chosen to bring six trial glasses near their measured densities. So fast a quench leaves more disorder than a real glass has, and the composition may really crystallise or unmix.", "cell": "Number 2 of 6. One cell's values scatter about the glass's.", "atoms_in_the_cell": {"As": 44, "Sb": 18, "Se": 40}, "structure": {"method": "A learned potential's quench, last relaxed in r²SCAN+rVV10 by our DFT code.", "cubic_cell_side_angstrom": 14.272, "positions_angstrom": {"As": [[6.23, 9.82, 3.45], [13.45, 5.1, 3.57], [1.37, 7.93, 2.92], [4.88, 1.42, 0.4], [6.81, 7.42, 3.03], [8.45, 10.35, 1.29], [0.7, 8.18, 12.12], [11.88, 11.6, 1.59], [13.82, 12.35, 3.04], [8.14, 3.47, 4.73], [4.76, 9.75, 5.44], [10.62, 8.27, 2.95], [2.55, 8.71, 13.78], [3.39, 13.86, 1.27], [6.69, 2.33, 7.81], [10.72, 5.76, 7.94], [8.72, 7.88, 1.42], [7.61, 1.24, 5.79], [7.29, 13.59, 1.83], [6.73, 1.75, 1.94], [10.11, 10.76, 3.12], [12.98, 2.95, 2.46], [11.69, 4.08, 0.61], [6.42, 10.38, 9.65], [13.07, 6.07, 1.34], [8.69, 1.31, 10.7], [13.65, 12.28, 7.8], [6.63, 12.36, 11.29], [7.87, 5.29, 10.28], [0.82, 5.67, 0.03], [6.89, 1.31, 12.44], [6.8, 9.3, 6.76], [9.27, 3.38, 9.46], [10.15, 7.93, 10.83], [4.46, 2.18, 6.57], [2.49, 10.16, 2.8], [4.35, 7.32, 5.4], [12.52, 8.55, 1.4], [8.03, 2.65, 14.19], [2.67, 6.8, 1.14], [8.85, 7.16, 8.89], [4.37, 12.99, 10.45], [7.13, 4.96, 6.45], [9.46, 5.93, 12.12]], "Sb": [[11.77, 0.17, 10.45], [8.13, 7.21, 5.31], [1.16, 4.35, 7.5], [10.09, 10.63, 13.43], [11.26, 4.12, 11.21], [9.11, 11.87, 8.46], [14.14, 14.26, 13.4], [12.86, 10.08, 9.21], [4.75, 4.7, 12.91], [10.86, 14.14, 1.59], [3.59, 11.07, 12.21], [1.16, 10.92, 6.29], [2.11, 1.64, 9.94], [0.68, 0.57, 6.39], [11.66, 12.05, 5.99], [2.65, 8.77, 9.02], [1.07, 3.13, 1.08], [10.88, 5.56, 4.32]], "Se": [[4.88, 8.97, 10.85], [3.34, 3.78, 8.81], [10.32, 13.88, 7.3], [5.08, 4.29, 5.35], [4.81, 11.77, 8.44], [13.69, 10.3, 4.35], [1.98, 7.05, 5.03], [10.59, 9.84, 7.64], [12.47, 5.78, 9.55], [11.55, 0.79, 12.99], [4.24, 6.96, 7.76], [1.94, 13.11, 4.9], [11.73, 8.51, 13.44], [14.15, 2.54, 8.9], [1.54, 2.9, 5.33], [4.59, 9.9, 1.66], [0.94, 10.39, 11.17], [10.9, 12.07, 10.65], [2.71, 13.61, 13.24], [5.25, 2.74, 11.36], [8.83, 13.71, 14.2], [7.85, 11.28, 6.01], [12.58, 14.03, 4.3], [0.56, 2.46, 12.97], [7.03, 4.84, 14.05], [9.06, 13.74, 3.47], [9.79, 4.59, 1.9], [2.06, 6.81, 10.64], [2.7, 0.04, 7.98], [10.44, 3.23, 5.48], [11.97, 7.0, 6.35], [1.28, 10.4, 0.71], [0.07, 13.7, 10.87], [3.94, 3.56, 0.94], [0.09, 8.51, 7.69], [5.47, 0.64, 4.85], [8.4, 9.26, 11.9], [5.97, 11.54, 13.4], [1.64, 0.8, 2.27], [7.11, 0.33, 9.11]]}}, "density": {"method": "The volume that VASP's r²SCAN+rVV10 gave after the learned potential's quench.", "known_error": "It was about 4% under the measured density in 32 chalcogenide glasses and films.", "g_per_cm3": 4.94}, "thermal_conductivity": {"method": "Calculated by the harmonic theory of Allen and Feldman, in r²SCAN+rVV10 without spin, by our plane-wave PAW DFT code. That relaxed the cell's atoms again at its volume, to 0.003 eV/Å, and found its force constants by perturbation theory, at 300 eV and Γ. They were interpolated to 4×4×4 wavevectors. The long-ranged forces of the Born charges are left out in this cell, where the filled and empty levels at that k-point, which may be a defect's, lie within 0.5 eV, and the levels there are smeared by 0.05 eV. A mode's diffusivity sums its couplings to the others by the heat flux, and we gave that sum's delta function a Gaussian's standard deviation of 0.39 meV, which is four spacings of the lower half of the modes. The modes have Bose–Einstein statistics, and the structure is frozen at every temperature. Anharmonicity, the long free paths of sound waves, any electrons' heat and a film's interfaces are left out.", "known_error": "It usually reads low, and it failed its check on changes. For about 35 chalcogenide glasses and films at room temperature, it gave a median of about 0.75 of the measured value, and 0.6 to 1.15 for eight in ten. Most bulk selenides read about 0.7, as did Ge₂Sb₂Te₅, the best-measured film, while one laboratory's films and two Te-rich glasses mostly read high. It followed the changes among bulk Ge–Ga–Se glasses, but among like tellurides it did worse than assuming none. Other temperatures are unchecked, and many such glasses soften or crystallise below 600 K.", "at_300_k_w_per_m_k": 0.153, "along_x_y_and_z_at_300_k_w_per_m_k": [0.158, 0.133, 0.168], "by_temperature_w_per_m_k": {"100 K": 0.139, "150 K": 0.147, "200 K": 0.15, "250 K": 0.152, "300 K": 0.153, "400 K": 0.154, "500 K": 0.154, "600 K": 0.155}}, "run_times": ["r²SCAN+rVV10 relaxation, perturbation theory and Allen–Feldman sums in our DFT code (102 atoms): 963 s on 16 vCPUs (AMD EPYC)."]}